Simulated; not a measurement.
{"formula": "Fr2RbAmF6", "space_group": "R-3m", "property": "band gap", "method": {"name": "HSE06, without phonons or spin–orbit coupling", "program": "our DFT code", "known_error": "We have no test on such magnets, and in our tests on four magnetic dioxides of actinides HSE06 missed the measured gap by 0.3 eV on average."}, "notes": ["The least direct gap is taken within one spin.", "With americium this gap may depend on the code: in our one test, of its diiodide, VASP's was 0.4 eV narrower than our DFT code's.", "HSE06 with spin–orbit coupling isn't set up here for magnets.", "Spin–orbit coupling, which is left out, splits a partly filled f shell, and may change this gap markedly.", "Coordinates of k are in the reciprocal axes of the conventional cell.", "The remaining notes are on the crystal's structure and ground state.", "Nearly all the compounds of Am and Fr from which the hull is built are copies of like elements' compounds, so a missing competing phase is likelier than usual.", "A partly filled 5f shell has several states in r²SCAN, and a calculation can end in one that is up to 0.1 eV per atom above the lowest, with another gap and another ranking of the magnetic orders. An order of the 5f electrons can distort a crystal far more here than it really does: in our tests it strained a cubic one by 3.5%. In our tests against measurement, r²SCAN bound trivalent americium too weakly, by about 0.8 eV for each Am atom, and tetravalent by 0.4. So it can make americium divalent where it really isn't.", "The ground state's moments on americium are the spins alone, without the orbital moments that spin–orbit coupling brings. In trivalent americium, the usual kind, the orbital moment cancels the spin, so americium may really have no moment.", "r²SCAN puts the filled 5f levels of americium too high and the empty ones too low, so the real gap may be much wider than r²SCAN's, as it was by 1.5 to 2 eV in our tests of three dioxides.", "r²SCAN can choose the wrong magnetic order, or give one to a crystal that really has none."], "caution": "The crystal's structure or ground state is in some doubt; see the notes after the results.", "structure": {"cell": {"a": 6.945, "c": 17.5}, "sites": [["Fr", "6c", 0, 0, 0.238], ["Rb", "3a", 0, 0, 0], ["Am", "3b", 0, 0, 0.5], ["F", "18h", 0.1598, 0.8402, 0.5694]], "relaxed_in": "r²SCAN", "starting_structure": "a guess, made by putting other elements into another crystal's structure, with its cell estimated from like compounds, by learned potentials and a fit to DFT's volumes"}, "values": {"band_gap_eV": 3.72, "gap_type": "indirect, but nearly direct", "valence_top_at": "Γ", "conduction_bottom_at": "zone-boundary point k = (0, 0, 1.5)", "least_direct_gap_eV": 3.75, "least_direct_gap_at": "zone-boundary point k = (0, 0, 1.5)", "band_gap_with_spin_orbit_eV": null}, "ground_state": {"method": "r²SCAN", "program": "our DFT code", "energy_above_hull_meV_per_atom": 15, "band_gap_eV": 0.92, "band_gap_with_spin_orbit_eV": 0.65, "magnetic_order": "ferromagnetic", "kind_of_order_is_decided_in_this_method": false}, "notes_on_the_results": {"notes": ["Both edges belong to the majority spin.", "The remaining notes are on the crystal's structure and ground state.", "The crystal's relaxation began in space group Fm-3m with 10 atoms in the primitive cell, and didn't keep that symmetry.", "The magnetic order is undecided, since the lowest states are too close to rank with confidence."]}, "run_times": {"this_property": ["Our DFT code, HSE06 single point with band energies, 2 runs (10 atoms, 3×3×3 k-mesh, bands at 4 k-points, spin-polarised): 4.3 to 5.5 min each on 16 vCPUs (Intel Xeon).", "Our DFT code, PBEsol+U single point, 2 runs (10 atoms, 16 k-points, spin-polarised): 12 to 16 s each on 4 vCPUs (Intel Xeon).", "Our DFT code, PBEsol+U search for the lowest filling of the orbitals (10 atoms, 16 k-points, spin-polarised, light settings): 43 s on 4 vCPUs (Intel Xeon).", "Together these used 2.7 vCPU-hours."]}}